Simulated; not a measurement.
{"formula": "SrCaMn(PO4)2", "space_group": "P-1", "property": "dielectric response", "method": {"name": "r²SCAN+U (U = 1.7 eV on Mn) finite displacements for the vibrations and the Born charges, by forces and Berry phases, and HSE06 perturbation theory for the electronic permittivity, at 0 K, in its magnetic order", "program": "dft", "known_error": "In our tests of this method on magnetic insulators in which HSE06 gave a value, most of them with a U, the electronic permittivity was typically 5% from the measured one (12 crystals, whose mean errors reached 10%), and the static one typically 7% (15, many measured at room temperature, whose mean errors reached 21%)."}, "notes": ["Perturbation theory here doesn't take r²SCAN with spin, so the electronic permittivity is HSE06's, on the same structure.", "The indices and the reflectance, at normal incidence, hold well below the gap and above the vibrations, and the polarisability is by Clausius and Mossotti's relation. A single permittivity is a mean over directions, and the single index and the reflectance follow from the mean electronic permittivity. The principal indices are listed lowest first, and the birefringence is their spread.", "Tensors have x along a and y in the plane of a and b, and a Born tensor is that of the atom at its site's listed position, with a row for each direction of the field. An element's sites are numbered in the structure's order.", "The listed frequencies are harmonic, at Γ and transverse, with each degenerate set given once. Stability away from Γ wasn't calculated.", "The remaining notes are on the crystal's structure and ground state.", "In our tests on oxides of divalent Mn or Ni, the gap in r²SCAN with a U was mostly too narrow, by up to 1.8 eV.", "r²SCAN+U can choose the wrong magnetic order, or give one to a crystal that really has none."], "values": {"static_permittivity": 8.99, "electronic_permittivity": 2.76, "ionic_permittivity": 6.23, "refractive_index": 1.66, "principal_refractive_indices": [1.652, 1.659, 1.676], "birefringence": 0.024, "reflectance_below_the_gap": 0.062, "electronic_polarisability_Å3_per_formula_unit": 14.8, "static_permittivity_tensor": [[10.5, -0.39, 0.01], [-0.39, 8.43, -0.57], [0.01, -0.57, 8.01]], "electronic_permittivity_tensor": [[2.8, 0.01, 0.02], [0.01, 2.73, 0], [0.02, 0, 2.76]], "born_charges_e": [{"site": "Sr", "mean": 2.61, "tensor": [[2.41, 0.07, -0.02], [0.07, 2.58, 0.18], [0.04, 0.13, 2.85]]}, {"site": "Ca", "mean": 2.39, "tensor": [[2.51, -0.14, 0.04], [-0.06, 2.5, 0.13], [-0.02, 0.05, 2.16]]}, {"site": "Mn", "mean": 2.35, "tensor": [[2.35, 0.05, 0.1], [0.09, 2.27, -0.25], [0.17, -0.01, 2.41]]}, {"site": "P1", "mean": 3.37, "tensor": [[3.47, -0.02, -0.07], [-0.16, 3.47, 0.16], [-0.14, -0.15, 3.16]]}, {"site": "P2", "mean": 3.4, "tensor": [[3.73, 0.17, 0.17], [0.09, 3.1, -0.06], [0.06, -0.11, 3.37]]}, {"site": "O1", "mean": -1.78, "tensor": [[-1.51, -0.03, -0.03], [0.01, -1.53, -0.67], [0.02, -0.54, -2.3]]}, {"site": "O2", "mean": -1.72, "tensor": [[-2.37, -0.23, 0.25], [-0.21, -1.3, -0.07], [0.32, 0.01, -1.51]]}, {"site": "O3", "mean": -1.81, "tensor": [[-2.28, -0.29, 0.45], [-0.27, -1.6, 0.4], [0.4, 0.32, -1.57]]}, {"site": "O4", "mean": -1.75, "tensor": [[-1.2, -0.02, 0.1], [0, -2.57, 0.15], [0.07, 0.12, -1.47]]}, {"site": "O5", "mean": -1.68, "tensor": [[-1.39, -0.06, -0.23], [-0.06, -1.31, 0.36], [-0.2, 0.38, -2.34]]}, {"site": "O6", "mean": -1.77, "tensor": [[-2.03, 0.2, -0.42], [0.23, -1.52, 0.11], [-0.46, 0.22, -1.75]]}, {"site": "O7", "mean": -1.8, "tensor": [[-2.13, 0.41, -0.15], [0.38, -2.0, 0.02], [-0.14, 0.01, -1.27]]}, {"site": "O8", "mean": -1.81, "tensor": [[-1.56, -0.12, -0.2], [-0.12, -2.1, -0.46], [-0.11, -0.43, -1.76]]}], "infrared_active_frequencies_cm-1": [91, 105, 112, 126, 135, 151, 164, 179, 188, 212, 216, 221, 230, 257, 267, 283, 293, 324, 426, 427, 440, 475, 548, 551, 558, 567, 596, 609, 918, 947, 958, 966, 977, 1049, 1080, 1092], "permittivity_that_each_adds": [0.15, 0.7, 0.31, 0.27, 0.49, 0.5, 0.54, 0.13, 0.38, 0.31, 0.13, 0.26, 0.14, 0.29, 0.16, 0.18, 0.29, 0.16, 0.01, 0.01, 0.01, 0.0, 0.05, 0.08, 0.06, 0.03, 0.02, 0.04, 0.01, 0.11, 0.02, 0.07, 0.09, 0.08, 0.06, 0.08], "other_optical_frequencies_cm-1": [66, 96, 108, 116, 118, 133, 140, 142, 162, 171, 180, 202, 204, 211, 230, 248, 257, 281, 289, 294, 312, 418, 423, 437, 467, 548, 555, 567, 575, 592, 617, 924, 951, 958, 981, 1007, 1052, 1085, 1138], "highest_polar_longitudinal_frequency_cm-1": 1158}, "structure": {"cell": {"a": 5.67, "b": 6.88, "c": 9.527, "alpha": 108.96, "beta": 101.29, "gamma": 98.74}, "sites": [["Sr", "2i", 0.2342, 0.1936, 0.4392], ["Ca", "2i", 0.4863, 0.5765, 0.8349], ["Mn", "2i", 0.1326, 0.8369, 0.0598], ["P", "2i", 0.1192, 0.5881, 0.2851], ["P", "2i", 0.3356, 0.0344, 0.7984], ["O", "2i", 0.0838, 0.427, 0.1194], ["O", "2i", 0.1096, 0.4545, 0.6574], ["O", "2i", 0.1222, 0.9639, 0.8654], ["O", "2i", 0.1682, 0.8094, 0.2779], ["O", "2i", 0.2358, 0.0049, 0.6312], ["O", "2i", 0.3517, 0.5542, 0.3815], ["O", "2i", 0.4653, 0.096, 0.1857], ["O", "2i", 0.4694, 0.2679, 0.9025]], "relaxed_in": "r²SCAN+U (U = 1.7 eV on Mn)", "starting_structure": "a calculated one from the Materials Project"}, "ground_state": {"method": "r²SCAN+U", "program": "dft", "energy_above_hull_meV_per_atom": 16, "magnetic_order": "antiferromagnetic"}, "notes_on_the_results": {"notes": ["Of the 6.23 that the ions add to the mean permittivity, 0.70 comes from the vibration at 105 cm⁻¹ (kinetic energy 33% O, 28% Sr, 23% Ca and 11% Mn) and 0.54 from that at 164 cm⁻¹ (58% O, 15% Mn and 12% P). The lowest vibration that adds 0.1 or more is at 91 cm⁻¹ (42% Sr, 35% Mn and 20% O), and adds 0.15. The polar vibrations' mean frequency, weighted by what each adds and taken over inverse squares, is 161 cm⁻¹.", "The lowest optical vibration's kinetic energy is 52% Sr and 27% O, and the highest one's 56% O and 43% P.", "The structure's symmetry forbids piezoelectricity.", "For comparison, the crystal was relaxed again and calculated wholly in PBEsol, with a U of 3.9 eV on Mn. Its volume there is 0.6% smaller. Its gap on the k-mesh is then 4.17 eV. That gives a mean electronic permittivity of 3.04 and a static one of 9.77, with the lowest vibration at 65 cm⁻¹. That relaxation, and any run in PBEsol with phonons or Berry phases, count in this record's times, but not in its values."]}, "run_times": {"this_property": ["r²SCAN+U finite-difference Γ-point phonons with their ground state (52 atoms, 16 k-points, spin-polarised): 31 min on 16 vCPUs (Intel Xeon).", "r²SCAN+U single point with Berry-phase polarisation, 79 runs (52 atoms, 24 k-points, spin-polarised): 25 to 75 s each on 16 vCPUs, summing to 61 min.", "HSE06 single point (52 atoms, 6 k-points, spin-polarised): 69 s on 16 vCPUs (AMD EPYC).", "HSE06 DFPT permittivity and Born charges with their ground state (52 atoms, 6 k-points, further k-points of its own for the field's response, spin-polarised): 10 min on 32 vCPUs (AMD EPYC).", "PBEsol+U single point, 2 runs (52 atoms, spin-polarised): 46 s (16 k-points) and 3.5 min (72 k-points) on 4 vCPUs (Intel Xeon Platinum 8488C).", "PBEsol+U relaxation (52 atoms, 16 k-points, spin-polarised, 6 steps): 1.8 min on 4 vCPUs (AMD EPYC).", "PBEsol+U single point with band energies (52 atoms, 72 k-points, bands at 81 k-points, spin-polarised): 1.8 min on 16 vCPUs (AMD EPYC).", "PBEsol+U single point with band energies (52 atoms, 72 k-points, bands at 29 k-points, spin-polarised): 5 s on one H100 GPU.", "PBEsol+U DFPT Γ-point phonons, permittivity and Born charges with their ground state (52 atoms, 16 k-points, further k-points of its own for the field's response, spin-polarised): 4.9 min on 16 vCPUs (AMD EPYC).", "Together these used 33 vCPU-hours and 5 s of an H100."]}}